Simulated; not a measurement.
{"formula": "N", "space_group": "R-3c", "property": "orbital make-up of the electronic states", "method": {"name": "r²SCAN+rVV10, with Löwdin's projections of the states", "program": "our DFT code", "known_error": "In our tests on 61 crystals, our DFT code and VASP agreed within 0.05 eV on a centre and 1 point on a share nine times in ten, but another choice of orbitals often changes a share by 10 to 60% of itself, and typically moves a centre by 0.1 eV, or by 0.3 for an early metal's d and 0.7 for a metal's p."}, "notes": ["Our DFT code projects the states on free atoms' orbitals, made orthogonal by Löwdin's method, and our own script averages over energy, so counts and shares are approximate.", "A shell's centre is the mean energy of the middle 80% of its filled states, over all its element's atoms, and its marks are the means around their 10% and 90% points. Its count includes its share of the bonds, so a formally empty shell has one too.", "What a shell has below the lowest energy that is counted, as in the 2s bands of N, O and F, is left out, so its count can be short.", "Energies are from the valence-band top, and states are counted down to −12 eV. A shell may have gaps between its marks, so its centre is a mean and needn't be a level. Weight in a distant band can pull a mark far out, and the centre too.", "The shares of the highest filled and the lowest empty state are means over any states that are degenerate with them. Those within 0.3 eV can differ, since a flatter band nearby can outweigh that state.", "The rest of the states lies in shells that aren't named, such as most elements' outer s, or in no orbital, as between the atoms.", "The remaining notes are on the crystal's structure and ground state.", "In a crystal of molecules, the gap in r²SCAN+rVV10 was typically 35 to 45% narrower than by G₀W₀ in our tests."], "structure": {"cell": {"a": 9.321, "c": 12.86}, "sites": [["N", "12c", 0, 0, 0.0425], ["N", "36f", 0.0557, 0.2665, 0.2258]], "relaxed_in": "r²SCAN+rVV10", "starting_structure": "a calculated one from the Materials Project"}, "values": {"filled_shells": {"N 2p": {"electrons_per_atom": 3.0, "centre_eV": -1.58, "lower_mark_eV": -3.5, "upper_mark_eV": -0.3}}, "shares_within_0.3_eV_of_the_valence_band_top_percent": {"N 2p": 66, "the rest": 34}, "shares_within_0.3_eV_of_the_conduction_band_bottom_percent": {"N 2p": 95, "the rest": 5}, "shares_of_the_highest_filled_state_percent": {"N 2p": 65, "the rest": 35}, "shares_of_the_lowest_empty_state_percent": {"N 2p": 95, "the rest": 5}}, "ground_state": {"method": "r²SCAN+rVV10", "program": "our DFT code", "energy_above_hull_meV_per_atom": 0, "magnetic_order": "none"}, "run_times": {"this_property": ["Our DFT code, r²SCAN+rVV10 single point with density of states (16 atoms, 4×4×4 k-mesh, 8×8×8 k-mesh for the density of states): 8 s on 16 vCPUs (AMD EPYC)."]}}